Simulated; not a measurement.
{"formula": "Ba4SbP2", "space_group": "I-42d", "property": "plasma frequency and Fermi velocity", "method": {"name": "r²SCAN+rVV10", "program": "The DFT code and BoltzTraP2 26.3.1", "known_error": "In our tests on 28 metals, its plasma frequencies missed the measured ones by 13% in the median and were mostly too high, most of all in the magnets Fe and FeSn, at 1.7 and 2.6 times the measured."}, "notes": ["BoltzTraP2 interpolated the bands from 726 irreducible k-points. The sums over the Fermi surface are at 300 K, without spin–orbit coupling. The plasma frequency is Drude's, unscreened. All electrons are taken to have one mean free path λ, which isn't calculated. Correlations that make electrons heavier are left out.", "These are the figures of the magnetic order that is given, and can change much with that order."], "caution": "The crystal's structure or ground state is in some doubt; see the notes after the results.", "values": {"plasma_frequency_eV": 1.36, "rms_fermi_velocity_1e5_m_per_s": 1.55, "resistivity_times_mean_free_path_1e-16_ohm_m2": 49.3, "lowest_plasma_frequency_eV": 1.35, "highest_plasma_frequency_eV": 1.37, "resistivity_times_mean_free_path_along_best_axis_1e-16_ohm_m2": 48.4, "resistivity_times_mean_free_path_along_worst_axis_1e-16_ohm_m2": 49.8, "spin_polarisation_of_current_percent": -6}, "structure": {"cell": {"a": 10, "c": 9.927}, "sites": [["Ba", "16e", 0.0737, 0.1728, 0.3136], ["Sb", "4a", 0, 0, 0], ["P", "8d", 0.3747, 0.25, 0.125]], "relaxed_in": "r²SCAN+rVV10", "starting_structure": "a calculated one from the Alexandria database"}, "ground_state": {"method": "r²SCAN+rVV10", "program": "dft", "energy_above_hull_meV_per_atom": 85, "magnetic_order": "ferromagnetic", "kind_of_order_is_decided_in_this_method": false}, "notes_on_the_results": {"notes": ["The plasma frequency is 1.37 eV in the ab plane and 1.35 along c, with a root mean square of 1.36.", "The resistivity times λ is 49.8 × 10⁻¹⁶ Ω m² in the ab plane and 48.4 along c, with a harmonic mean of 49.3.", "The mean plasma frequency is 0.94 eV for the majority spin and 0.99 eV for the minority spin, which add in squares. In these sums the two spins have 0.31 and 0.74 states per eV and atom, with root-mean-square velocities of 1.95 and 1.34 × 10⁵ m/s. With one relaxation time, the current's spin polarisation is 6%, in favour of the minority spin.", "The remaining notes are on the crystal's structure and ground state.", "The magnetic order is undecided, since the lowest states are too close to rank with confidence. DFT often gives a metal weak moments that the real one lacks, so this one's may not be real.", "The moments vanish in a run with spin–orbit coupling, so the magnetic order that is given may exist only without it."]}, "run_times": {"this_property": ["r²SCAN+rVV10 single point with band energies, 9 runs (14 atoms, 192 k-points, spin-polarised): from 32 s (bands at 27 k-points) to 3.6 min (bands at 726 k-points) on 16 vCPUs (AMD EPYC), summing to 20 min.", "BoltzTraP2, band interpolation and Boltzmann transport, 5 runs (14 atoms, 15 bands): from 4 s (120 irreducible k-points) to 10 s (726 irreducible k-points) on 4 vCPUs, summing to 31 s.", "Together these used 5.3 vCPU-hours."]}}